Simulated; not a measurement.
{"reaction": "HfBr(NMe2)3 → Hf(NMe2)3 + Br", "what": "Loss of Br from bromotris(dimethylamido)hafnium as a radical, in the gas", "ligands": {"NMe2": "dimethylamido"}, "about": "Each species is calculated as one uncharged molecule in vacuum, in its lowest form found, whatever its form in a real solid, liquid or vapour. Molecules are chosen to fill series, and some have never been made.", "series": ["Loss of Br from MBr(NMe2)3 as a radical, in the gas", "Loss of X from Hf(NMe2)3X as a radical, in the gas", "Loss of Br from HfBrZ3 as a radical, in the gas"], "method": {"program": "The DFT code, in Gaussian basis sets, with all electrons and scalar relativity (X2C).", "structures": "Shapes, conformers and spins were searched with the learned potential OrbMol-v2. The lowest few of each spin were then relaxed in PBE0-D3(BJ), which also gave the harmonic vibrations. That used x2c-TZVPPall on C and H, and the energies' basis on other atoms.", "energies": "Single points on those structures, each with a search for lower electronic states, in x2c-TZVPPall (quadruple zeta from K on) with added diffuse functions, and with no counterpoise correction. Open shells are unrestricted, and so is a singlet where that lowers it. Each species has the spin that is lowest in ωB97M-V, which is the main method. ωB97M(2) is a double hybrid. Its second-order term can fail badly for a partly filled d shell, above all in the first row.", "CCSD(T)": "On restricted Hartree–Fock orbitals, in x2c-TZVPPall, plus MP2's change on going to x2c-QZVPPall with added diffuse functions. Hf to Hg instead have cc-pwCVTZ-PP and cc-pwCVQZ-PP, with core potentials. The valence is correlated, with any shells just under it, and the rest is frozen. It isn't extrapolated to a complete basis.", "thermal_terms": "An ideal gas at 1 bar, of rigid rotors with PBE0-D3(BJ)'s unscaled harmonic vibrations. The entropy of modes under about 100 cm⁻¹ is damped by Grimme's formula. Only one conformer counts, so entropies and free energies of floppy molecules are rough. All the methods share these terms, and the spin–orbit shift.", "charges_and_bond_orders": "Intrinsic charges and spin populations come from the DFT code's own form of intrinsic atomic orbitals, and bond orders are Wiberg–Mayer indices in similar orbitals.", "spin_orbit_coupling": "Its shift is that of self-consistent two-component PBE0, in a triple-zeta basis with spin–orbit core potentials on heavy atoms. A light degenerate radical has its first-order lowering instead, and a free F, Cl or Br atom has its hydride's shift plus that lowering (an atom's from the DFT code's built-in PBE atom)."}, "check_against_measurements": "This reaction counts as unchecked, as the check had too few cases like it. On 30 measured transition metals' bond enthalpies (nearly all to F, Cl or methyl, and none of them to Zr or Hf), ωB97M-V is off by a mean of 18 kJ/mol (4.8%), and passes the marks that were set beforehand.", "check_of_the_search": "Of 139 random reactions that were searched again, with 2.5 times the effort and other random starts, 0 of 263 species and 2 of 32 saddles came out over 4 kJ/mol lower. The largest fall in a barrier was 41 kJ/mol (13%). The reaction enthalpies moved by a mean of 0.1 kJ/mol (0.04%). That leaves out 1 whose repeat hadn't ended.", "products_less_reactants": {"enthalpy_at_298_K_kJ_per_mol": {"ωB97M-V": 477.9, "PBE0-D3(BJ)": 474.3, "r²SCAN-D4": 477.4, "ωB97M(2)": 487.3, "CCSD(T)": 484.8}, "agreement": "The 5 values agree on its sign. They span 13 kJ/mol, or 3% of ωB97M-V's.", "its_parts_kJ_per_mol": {"ωB97M-V electronic energy": 495.7, "spin–orbit shift": -15.3, "PBE0-D3(BJ) zero-point energy": -3.8, "heating to 298 K": 1.3}, "PBE0-D3(BJ)_entropy_at_298_K_J_per_mol_K": 140, "ωB97M-V_Gibbs_energy_at_1_bar_kJ_per_mol": {"298 K": 436, "500 K": 406, "700 K": 377}, "D3(BJ)_dispersion's_part_of_PBE0's_value_kJ_per_mol": 13.6}, "the_broken_bond_in_PBE0-D3(BJ)": {"ligand": "Br", "distances_Å": {"Hf–Br": 2.546}, "bond_order": 0.84, "relaxed_force_constant_N_per_m": 164, "ligand's_intrinsic_charge_e": -0.45, "ligand's_Bader_charge_e": -0.7, "electronic_energy_to_part_the_unrelaxed_fragments_kJ_per_mol": 503, "their_relaxation_afterwards_kJ_per_mol": {"the rest": -12, "the ligand": 0}}, "ceilings_on_the_rate": {"method": "A rough ceiling, as no path was searched: the equilibrium constant, times the rate at which the two products would rejoin if every collision of hard spheres 5 Å across did so, and at most kT/h. A barrier to rejoining, a change of spin or the need to line up makes the real rate lower, perhaps by powers of ten. It's the forward rate alone, in the high-pressure limit, so a small molecule at a reactor's pressure can be far slower, and a surface far faster. The rates aren't checked against measurements, and an error of 10 kJ/mol changes one 8-fold at 300 °C. The methods share their entropies, whose error can be tenfold too, and isn't in the spread.", "200 °C": {"log10_of_the_rate_per_s": {"ωB97M-V": -35.6, "PBE0-D3(BJ)": -35.2, "r²SCAN-D4": -35.6, "ωB97M(2)": -36.6, "CCSD(T)": -36.4}, "spread_across_methods_in_powers_of_ten": 1.4, "in_ωB97M-V": {"set_by": "the products' parting", "ΔH_kJ_per_mol": 477, "log10_of_the_prefactor_of_exp(−ΔH/RT)_per_s": 17.1}}, "300 °C": {"log10_of_the_rate_per_s": {"ωB97M-V": -26.4, "PBE0-D3(BJ)": -26.1, "r²SCAN-D4": -26.4, "ωB97M(2)": -27.3, "CCSD(T)": -27.0}, "spread_across_methods_in_powers_of_ten": 1.2, "in_ωB97M-V": {"set_by": "the products' parting", "ΔH_kJ_per_mol": 477, "log10_of_the_prefactor_of_exp(−ΔH/RT)_per_s": 17.1}}, "400 °C": {"log10_of_the_rate_per_s": {"ωB97M-V": -19.9, "PBE0-D3(BJ)": -19.7, "r²SCAN-D4": -19.9, "ωB97M(2)": -20.7, "CCSD(T)": -20.5}, "spread_across_methods_in_powers_of_ten": 1.0, "in_ωB97M-V": {"set_by": "the products' parting", "ΔH_kJ_per_mol": 477, "log10_of_the_prefactor_of_exp(−ΔH/RT)_per_s": 17.1}}}, "species": [{"species": "HfBr(NMe2)3", "name": "bromotris(dimethylamido)hafnium", "formula": "C6H18BrHfN3", "spin": "singlet", "starts_relaxed": {"by the learned potential": 32, "by DFT, until clearly higher": 1}, "in_PBE0-D3(BJ)": {"bonds_to_the_centre": [{"ligand": "Br", "count": 1, "distances_Å": {"Hf–Br": 2.546}, "bond_order": 0.84, "relaxed_force_constant_N_per_m": 164, "ligand's_intrinsic_charge_e": -0.45}, {"ligand": "NMe2", "count": 3, "distances_Å": {"Hf–N": 2.007}, "bond_order": 1.03, "relaxed_force_constant_N_per_m": 330, "ligand's_intrinsic_charge_e": -0.27}], "angles_degrees": {"Br–Hf–N": [111], "N–Hf–N": [107, 108]}, "centre's_charge_e": {"intrinsic": 1.27, "Bader": 2.38}, "dipole_moment_D": 3.23, "highest_filled_level_eV": -6.46, "orbital_gap_eV": 6.08, "zero_point_energy_kJ_per_mol": 643.3, "entropy_at_298_K_J_per_mol_K": 568, "strongest_harmonic_infrared_bands_[cm⁻¹,km/mol]": [[984, 335], [1298, 158], [2977, 492], [3019, 204], [3051, 149]], "atoms_Å": "Hf 0.000 0.000 0.000; Br -1.589 1.135 -1.634; C -1.775 -2.245 0.568; N -0.411 -1.956 0.187; C 0.373 -3.143 -0.028; H -2.300 -2.828 -0.200; H -2.349 -1.321 0.711; H -1.824 -2.807 1.511; H 0.428 -3.758 0.880; H -0.054 -3.772 -0.822; H 1.392 -2.881 -0.315; C -0.426 0.280 3.122; N -0.121 0.826 1.826; C 0.096 2.255 1.855; H 0.392 0.457 3.834; H -1.332 0.732 3.549; H -0.582 -0.797 3.055; H 0.313 2.642 0.851; H 0.945 2.526 2.498; H -0.789 2.796 2.218; C 3.078 0.723 -0.004; N 1.904 0.160 -0.614; C 2.149 -0.347 -1.945; H 3.879 -0.023 0.091; H 3.480 1.559 -0.595; H 2.849 1.095 0.996; H 2.502 0.441 -2.624; H 2.897 -1.152 -1.943; H 1.232 -0.758 -2.386"}}, {"species": "Hf(NMe2)3", "name": "tris(dimethylamido)hafnium", "formula": "C6H18HfN3", "spin": "doublet", "⟨S²⟩_in_ωB97M-V": 0.752, "starts_relaxed": {"by the learned potential": 32, "by DFT, until clearly higher": 1}, "in_PBE0-D3(BJ)": {"bonds_to_the_centre": [{"ligand": "NMe2", "count": 3, "distances_Å": {"Hf–N": 2.024}, "bond_order": 1.01, "relaxed_force_constant_N_per_m": 302, "ligand's_intrinsic_charge_e": -0.33}], "angles_degrees": {"N–Hf–N": [120]}, "centre's_charge_e": {"intrinsic": 0.98, "Bader": 1.86}, "centre's_intrinsic_spin_population": 1.04, "dipole_moment_D": 0.32, "highest_filled_level_eV": -4.0, "orbital_gap_eV": 3.04, "zero_point_energy_kJ_per_mol": 639.5, "entropy_at_298_K_J_per_mol_K": 534, "strongest_harmonic_infrared_bands_[cm⁻¹,km/mol]": [[984, 354], [1293, 151], [2971, 678], [3010, 225], [3069, 131]], "atoms_Å": "Hf 0.000 0.000 0.000; C 2.575 1.302 -0.858; N 1.780 0.101 -0.957; C 2.414 -0.897 -1.779; H 2.723 1.781 -1.837; H 3.569 1.097 -0.437; H 2.100 2.036 -0.198; H 3.382 -1.215 -1.366; H 2.600 -0.523 -2.796; H 1.783 -1.784 -1.875; C -2.120 1.656 1.350; N -0.992 1.705 0.450; C -0.739 3.041 -0.024; H -1.969 2.306 2.224; H -3.052 1.972 0.860; H -2.275 0.643 1.735; H 0.094 3.054 -0.732; H -1.612 3.456 -0.546; H -0.493 3.728 0.798; C -0.179 -3.003 0.102; N -0.945 -1.782 0.170; C -2.350 -2.036 0.350; H 0.892 -2.793 0.006; H -0.301 -3.609 1.011; H -0.474 -3.627 -0.754; H -2.553 -2.567 1.292; H -2.920 -1.104 0.363; H -2.756 -2.652 -0.465"}}, {"species": "Br", "name": "bromine atom", "formula": "Br", "smiles": "[Br]", "spin": "doublet", "⟨S²⟩_in_ωB97M-V": 0.752}], "run_times": ["search over shapes, conformers and spins, with the learned potential OrbMol-v2, 2 runs (28 to 29 atoms): 228 to 275 s each on 4 vCPUs (AMD EPYC).", "PBE0-D3(BJ) relaxations and vibrations, in the DFT code, 2 runs (28 to 29 atoms): 367 to 558 s each on 16 vCPUs (AMD EPYC).", "single points in four functionals, with PBE0's charges and bond orders, in the DFT code, 2 runs (28 to 29 atoms): 229 to 234 s each on 16 vCPUs (AMD EPYC).", "PBE0-D3(BJ) relaxations and vibrations, in the DFT code (1 atoms): 7 s on 4 vCPUs (Intel Xeon).", "single points in four functionals, with PBE0's charges and bond orders, in the DFT code (1 atoms): 12 s on 4 vCPUs (Intel Xeon).", "PBE0 single points without and with spin–orbit coupling, in the DFT code (29 atoms): 32 s on 16 vCPUs (AMD EPYC).", "CCSD(T) in a triple-zeta basis, and MP2 in a quadruple-zeta one, in the DFT code (29 atoms): 51 s on one H200.", "PBE0 single points without and with spin–orbit coupling, in the DFT code (28 atoms): 122 s on 8 vCPUs (AMD EPYC).", "CCSD(T) in a triple-zeta basis, and MP2 in a quadruple-zeta one, in the DFT code (28 atoms): 174 s on one H100.", "PBE0 single points without and with spin–orbit coupling, in the DFT code (2 atoms): 3 s on 4 vCPUs (AMD EPYC).", "CCSD(T) in a triple-zeta basis, and MP2 in a quadruple-zeta one, in the DFT code (1 atoms): 4 s on 4 vCPUs (AMD EPYC).", "PBE0-D3(BJ) single points of the two unrelaxed fragments, in the DFT code (28 atoms): 42 s on 8 vCPUs (AMD EPYC)."]}